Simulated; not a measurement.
{"formula": "Mg2Cu2In", "space_group": "C2/m", "property": "plasma frequency and Fermi velocity", "method": {"name": "r²SCAN", "program": "The DFT code and BoltzTraP2 26.3.1", "known_error": "In our tests on 28 metals, its plasma frequencies missed the measured ones by 13% in the median and were mostly too high, most of all in the magnets Fe and FeSn, at 1.7 and 2.6 times the measured."}, "notes": ["BoltzTraP2 interpolated the bands from 1675 irreducible k-points. The sums over the Fermi surface are at 300 K, without spin–orbit coupling. The plasma frequency is Drude's, unscreened. All electrons are taken to have one mean free path λ, which isn't calculated. Correlations that make electrons heavier are left out.", "The remaining notes are on the crystal's structure and ground state.", "The crystal's structure is within 0.1 Å of space group Immm."], "values": {"plasma_frequency_eV": 6.55, "rms_fermi_velocity_1e5_m_per_s": 10.4, "resistivity_times_mean_free_path_1e-16_ohm_m2": 12.6, "lowest_plasma_frequency_eV": 5.3, "highest_plasma_frequency_eV": 7.72, "resistivity_times_mean_free_path_along_best_axis_1e-16_ohm_m2": 9.57, "resistivity_times_mean_free_path_along_worst_axis_1e-16_ohm_m2": 17.8}, "structure": {"cell": {"a": 9.295, "b": 4.313, "c": 5.305, "beta": 124.31}, "sites": [["Mg", "4i", 0.1941, 0, 0.6926], ["Cu", "4i", 0.4988, 0, 0.2736], ["In", "2a", 0, 0, 0]], "relaxed_in": "r²SCAN", "starting_structure": "a calculated one from the Alexandria database"}, "ground_state": {"method": "r²SCAN", "program": "dft", "energy_above_hull_meV_per_atom": 31, "magnetic_order": "none"}, "notes_on_the_results": {"notes": ["The plasma frequency is 7.72 eV along b, 6.41 at 3° from c and 5.30 at 3° from the normal to the bc plane, with a root mean square of 6.55. On their own k-mesh, these sums have 0.27 states per eV and atom at the Fermi level.", "The resistivity times λ is 9.57 × 10⁻¹⁶ Ω m² along b, 13.1 at 3° from c and 17.8 at 3° from the normal to the bc plane, with a harmonic mean of 12.6."]}, "run_times": {"this_property": ["r²SCAN single point with band energies, 3 runs (5 atoms, 560 k-points): from 14 s (bands at 241 k-points) to 24 s (bands at 320 k-points) on 4 vCPUs, summing to 56 s.", "r²SCAN single point with band energies, 2 runs (5 atoms, 560 k-points): 16 s (bands at 699 k-points) and 23 s (bands at 1,675 k-points) on 16 vCPUs (Intel Xeon).", "BoltzTraP2, band interpolation and Boltzmann transport, 3 runs (5 atoms, 4 bands): from 9 s (241 irreducible k-points) to 21 s (1,675 irreducible k-points) on 4 vCPUs (AMD EPYC), summing to 40 s.", "Together these used 17 vCPU-minutes."]}}